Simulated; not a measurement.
{"formula": "SnAs3", "space_group": "R-3m", "property": "plasma frequency and Fermi velocity", "method": {"name": "r²SCAN", "program": "The DFT code and BoltzTraP2 26.3.1", "known_error": "In our tests on 28 metals, its plasma frequencies missed the measured ones by 13% in the median and were mostly too high, most of all in the magnets Fe and FeSn, at 1.7 and 2.6 times the measured."}, "notes": ["BoltzTraP2 interpolated the bands from 146 irreducible k-points. The sums over the Fermi surface are at 300 K, without spin–orbit coupling. The plasma frequency is Drude's, unscreened. All electrons are taken to have one mean free path λ, which isn't calculated. Correlations that make electrons heavier are left out."], "values": {"plasma_frequency_eV": 3.94, "rms_fermi_velocity_1e5_m_per_s": 8.04, "resistivity_times_mean_free_path_1e-16_ohm_m2": 26.5, "lowest_plasma_frequency_eV": 3.64, "highest_plasma_frequency_eV": 4.47, "resistivity_times_mean_free_path_along_best_axis_1e-16_ohm_m2": 20.8, "resistivity_times_mean_free_path_along_worst_axis_1e-16_ohm_m2": 30.7}, "structure": {"cell": {"a": 7.815, "c": 11.076}, "sites": [["Sn", "6c", 0, 0, 0.2415], ["As", "18h", 0.1579, 0.8421, 0.5548]], "relaxed_in": "r²SCAN", "starting_structure": "a calculated one, made by putting other elements into a structure from the Materials Project or the Crystallography Open Database and relaxing it with the learned potential PET-OMat"}, "ground_state": {"method": "r²SCAN", "program": "dft", "energy_above_hull_meV_per_atom": 0, "magnetic_order": "none"}, "notes_on_the_results": {"notes": ["The plasma frequency is 3.64 eV in the ab plane and 4.47 along c, with a root mean square of 3.94. On their own k-mesh, these sums have 0.22 states per eV and atom at the Fermi level.", "The resistivity times λ is 30.7 × 10⁻¹⁶ Ω m² in the ab plane and 20.8 along c, with a harmonic mean of 26.5."]}, "run_times": {"this_property": ["r²SCAN single point with band energies (8 atoms, 256 k-points, bands at 58 k-points): 16 s on 4 vCPUs (AMD EPYC).", "r²SCAN single point with band energies, 2 runs (8 atoms, 256 k-points): 9 s (bands at 146 k-points) and 15 s (bands at 320 k-points) on 16 vCPUs (AMD EPYC).", "BoltzTraP2, band interpolation and Boltzmann transport, 2 runs (8 atoms, 2 bands): 7 s (58 irreducible k-points) and 8 s (146 irreducible k-points) on 4 vCPUs (AMD EPYC).", "Together these used 8.5 vCPU-minutes."]}}